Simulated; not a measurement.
{"formula": "HgSiF6", "space_group": "R-3", "property": "band gap", "method": {"name": "HSE06, without phonons or spin–orbit coupling, but for the values that name the coupling", "program": "dft"}, "notes": ["The change that spin–orbit coupling makes to the gap is from HSE06 made self-consistent with it.", "Coordinates of k are in the reciprocal axes of the conventional cell."], "values": {"band_gap_eV": 5.25, "gap_type": "indirect", "valence_top_at": "zone-boundary point k = (0, 0.5, 1)", "conduction_bottom_at": "Γ", "least_direct_gap_eV": 5.54, "least_direct_gap_at": "Γ", "band_gap_with_spin_orbit_eV": 5.17, "least_direct_gap_with_spin_orbit_eV": 5.42}, "structure": {"cell": {"a": 5.008, "c": 13.777}, "sites": [["Hg", "3a", 0, 0, 0], ["Si", "3b", 0, 0, 0.5], ["F", "18f", -0.0213, 0.2652, 0.5709]], "relaxed_in": "r²SCAN", "starting_structure": "a calculated one, made by putting other elements into a structure from the Materials Project or the Crystallography Open Database and relaxing it with the learned potential PET-OMat"}, "ground_state": {"method": "r²SCAN", "program": "dft", "energy_above_hull_meV_per_atom": 0, "band_gap_eV": 3.74, "band_gap_with_spin_orbit_eV": 3.67, "magnetic_order": "none"}, "notes_on_the_results": {"on_the_method": {"known_error": "In our tests on ten ionic halides to which it gave 4 to 6 eV, HSE06 was 1.1 to 2.6 eV narrower than the measured band gap."}}, "run_times": {"this_property": ["HSE06 single point (8 atoms, 4×4×4 k-mesh): 6 s on 16 vCPUs (Intel Xeon).", "HSE06 single point with band energies (8 atoms, 50 k-points, bands at 1 k-point): 9 s on 16 vCPUs (Intel Xeon).", "HSE06+SOC single point with band energies (8 atoms, 50 k-points, bands at 1 k-point): 41 s on 16 vCPUs (Intel Xeon).", "Together these used 15 vCPU-minutes."]}}